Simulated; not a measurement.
{"formula": "Cu2ScO4", "space_group": "C2/c", "property": "dielectric response", "method": {"name": "r²SCAN finite displacements for the vibrations and the Born charges, by forces and Berry phases, and HSE06 perturbation theory for the electronic permittivity, at 0 K, in its magnetic order", "program": "dft", "known_error": "In our tests of this method on magnetic insulators in which HSE06 gave a value, most of them with a U, the electronic permittivity was typically 5% from the measured one (12 crystals, whose mean errors reached 10%), and the static one typically 7% (15, many measured at room temperature, whose mean errors reached 21%)."}, "notes": ["Perturbation theory here doesn't take r²SCAN with spin, so the electronic permittivity is HSE06's, on the same structure.", "The indices and the reflectance, at normal incidence, hold well below the gap and above the vibrations, and the polarisability is by Clausius and Mossotti's relation. A single permittivity is a mean over directions, and the single index and the reflectance follow from the mean electronic permittivity. The principal indices are listed lowest first, and the birefringence is their spread.", "Tensors have x along a and y in the plane of a and b, and a Born tensor is that of the atom at its site's listed position, with a row for each direction of the field. An element's sites are numbered in the structure's order.", "The listed frequencies are harmonic, at Γ and transverse, with each degenerate set given once. Stability away from Γ wasn't calculated.", "The remaining notes are on the crystal's structure and ground state.", "r²SCAN can choose the wrong magnetic order, or give one to a crystal that really has none."], "caution": "Some of these results are doubtful; see the notes after them.", "values": {"static_permittivity": 14.4, "electronic_permittivity": 6.4, "ionic_permittivity": 8.01, "refractive_index": 2.53, "principal_refractive_indices": [2.191, 2.648, 2.719], "birefringence": 0.528, "reflectance_below_the_gap": 0.188, "electronic_polarisability_Å3_per_formula_unit": 10.6, "static_permittivity_tensor": [[14.7, 0, -2.1], [0, 16.4, 0], [-2.1, 0, 12.0]], "electronic_permittivity_tensor": [[6.4, 0, -0.99], [0, 7.39, 0], [-0.99, 0, 5.41]], "born_charges_e": [{"site": "Cu1", "mean": 1.93, "tensor": [[1.45, 0.35, 0.34], [0.54, 2.48, -0.15], [0.26, -0.37, 1.85]]}, {"site": "Cu2", "mean": 1.41, "tensor": [[2.19, -0.64, -0.98], [-0.21, 0.96, -0.75], [-1.29, 0.21, 1.08]]}, {"site": "Sc", "mean": 4.14, "tensor": [[4.47, 0, -0.43], [0, 3.98, 0], [-0.12, 0, 3.98]]}, {"site": "O1", "mean": -1.96, "tensor": [[-2.07, -0.23, 0.75], [-0.18, -1.6, 0.44], [0.24, 0.42, -2.22]]}, {"site": "O2", "mean": -1.78, "tensor": [[-1.99, 0.49, -0.21], [0.58, -2.11, 0.51], [0.33, -0.49, -1.23]]}], "infrared_active_frequencies_cm-1": [157, 173, 185, 185, 189, 207, 216, 222, 227, 270, 298, 302, 365, 385, 432, 459, 480, 510, 516, 529, 604, 632, 639, 679], "permittivity_that_each_adds": [0.05, 0.35, 0.0, 0.15, 0.11, 0.13, 0.15, 0.24, 1.11, 0.35, 1.54, 0.5, 0.99, 0.33, 0.24, 0.04, 0.38, 0.29, 0.29, 0.0, 0.45, 0.2, 0.07, 0.02], "other_optical_frequencies_cm-1": [244, 250, 264, 297, 331, 340, 349, 420, 464, 502, 527, 549, 551, 563, 623], "highest_polar_longitudinal_frequency_cm-1": 709}, "structure": {"cell": {"a": 7.529, "b": 9.366, "c": 5.391, "beta": 133.38}, "sites": [["Cu", "4a", 0, 0, 0], ["Cu", "4c", 0.25, 0.25, 0], ["Sc", "4e", 0, 0.3735, 0.25], ["O", "8f", 0.1613, 0.1799, 0.2172], ["O", "8f", 0.1965, 0.4262, 0.0949]], "relaxed_in": "r²SCAN", "starting_structure": "a calculated one from the Materials Project"}, "ground_state": {"method": "r²SCAN", "program": "dft", "energy_above_hull_meV_per_atom": 4, "magnetic_order": "antiferromagnetic"}, "notes_on_the_results": {"notes": ["Of the 8.01 that the ions add to the mean permittivity, 1.54 comes from the vibration at 298 cm⁻¹ (kinetic energy 55% Sc, 26% Cu and 19% O), 1.11 from that at 227 cm⁻¹ (51% Sc and 43% Cu) and 0.99 from that at 365 cm⁻¹ (86% O). The lowest vibration that adds 0.1 or more is at 173 cm⁻¹ (84% Cu), and adds 0.35. The polar vibrations' mean frequency, weighted by what each adds and taken over inverse squares, is 287 cm⁻¹.", "The lowest optical vibration's kinetic energy is 84% Cu, and the highest one's 85% O and 15% Cu.", "Where the gap without exact exchange is narrow or closed, as it is here, HSE06's electronic permittivity can be far off.", "Whether it has a gap depends on its magnetic state, since it is a metal in at least one other that was tried.", "The structure's symmetry forbids piezoelectricity.", "For comparison, the crystal was relaxed again and calculated wholly in PBEsol, with a U of 7 eV on Cu. Its volume there is 0.3% smaller. Its gap on the k-mesh is then 0.60 eV. That gives a mean electronic permittivity of 10.27 and a static one of 17.9, with the lowest vibration at 142 cm⁻¹. That relaxation, and any run in PBEsol with phonons or Berry phases, count in this record's times, but not in its values.", "The remaining notes are on the crystal's structure and ground state.", "Without a U, the gap in r²SCAN of a compound with moments on an open d shell can be several times too narrow."]}, "run_times": {"this_property": ["r²SCAN finite-difference Γ-point phonons with their ground state (28 atoms, 150 k-points, spin-polarised): 67 min on 16 vCPUs (AMD EPYC).", "r²SCAN single point with Berry-phase polarisation, 22 runs (28 atoms, 196 k-points, spin-polarised): 3.7 to 9.4 min each on 16 vCPUs (AMD EPYC), summing to 2.8 h.", "HSE06 single point (28 atoms, 36 k-points, spin-polarised): 2.1 min on 16 vCPUs (AMD EPYC).", "HSE06 DFPT permittivity and Born charges with their ground state (28 atoms, 36 k-points, spin-polarised): 84 min on 32 vCPUs (AMD EPYC).", "PBEsol+U single point, 2 runs (28 atoms, 36 k-points, spin-polarised): 31 to 35 s each on 4 vCPUs (AMD EPYC).", "PBEsol+U single point, 2 runs (28 atoms, spin-polarised): 28 s (150 k-points) and 42 s (144 k-points) on 16 vCPUs (AMD EPYC).", "PBEsol+U search for the lowest filling of the orbitals (28 atoms, 8 k-points, spin-polarised, light settings): 26 s on 4 vCPUs (AMD EPYC).", "PBEsol+U relaxation (28 atoms, 64 k-points, spin-polarised, 10 steps): 37 s on 16 vCPUs (AMD EPYC).", "PBEsol+U single point with band energies, 3 runs (28 atoms, 150 k-points, spin-polarised): from 28 s (bands at 15 k-points) to 52 s (bands at 159 k-points) on 16 vCPUs (AMD EPYC), summing to 1.8 min.", "PBEsol+U DFPT Γ-point phonons, permittivity and Born charges with their ground state (28 atoms, 150 k-points, 600-point k-mesh for the field's response in a reduced basis, spin-polarised): 78 min on 32 vCPUs (Intel Xeon).", "Together these used 151 vCPU-hours."]}}